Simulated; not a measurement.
{"formula": "FrMgBr3", "space_group": "P6_3/mmc", "property": "relaxed structure and formation energy", "method": {"name": "r²SCAN+rVV10", "program": "dft", "known_error": "On compounds with a large volume per atom in our tests, it missed measured formation enthalpies by 0.06 eV per atom and volumes by 1.7% on average."}, "notes": ["A learned potential took the relaxation's first steps, and DFT finished it. No distortion of lower symmetry was looked for, except any that an order of spins or orbitals brings, so the crystal may be unstable against one.", "The values with spin–orbit coupling rest on a further run, with no atom moved. All the others leave it out.", "The hull is built from a list of measured and predicted phases of these elements, in the same method. Most of those were relaxed by a learned potential and then loosely by DFT, which in a few left the potential's cell as it was.", "The formation energy is relative to bcc Fr (a calculated form, as the solid has never been made), hcp Mg and solid Br₂.", "Nearly all the compounds of Fr from which the hull is built are copies of like elements' compounds, so a missing competing phase is likelier than usual.", "Francium has no stable isotope, so this crystal is radioactive.", "The gap of a halide in r²SCAN+rVV10 is typically 25 to 35% too narrow, by our tests."], "values": {"formation_energy_eV_per_atom": -1.887, "energy_above_hull_meV_per_atom": 0, "band_gap_eV": 4.79, "gap_is_direct": true, "least_direct_gap_eV": 4.79, "density_g_per_cm3": 4.95, "volume_Å3_per_atom": 32.67, "magnetic_order": "none", "formation_energy_with_spin_orbit_eV_per_atom": -1.884, "band_gap_with_spin_orbit_eV": 4.77, "least_direct_gap_with_spin_orbit_eV": 4.77, "dimensions_of_bonding": 3, "is_polar": false, "nearest_neighbours_Å": {"Mg–Br": 2.67, "Fr–Br": 3.82}, "neighbours": {"Fr": "12 Br (6 at 3.82 and 6 at 3.96 Å) [FrBr₁₂ anticuboctahedron]", "Mg": "6 Br at 2.67 Å [MgBr₆ octahedron]", "Br": "2 Mg at 2.67 Å (75° apart) and 4 Fr (2 at 3.82 and 2 at 3.96 Å)"}, "shortest_distances_of_other_pairs_Å": {"Mg–Mg": 3.23}, "lowest_mixture_of_other_formulas": [{"formula": "Fr2MgBr4", "space_group": "I4/mmm", "share_of_atoms": 0.7, "formation_energy_eV_per_atom": -1.897, "structure_is_by_analogy": true}, {"formula": "MgBr2", "space_group": "P-3m1", "share_of_atoms": 0.3, "formation_energy_eV_per_atom": -1.71, "structure_is_from": "the Materials Project"}], "energy_above_that_mixture_meV_per_atom": -47}, "structure": {"cell": {"a": 7.637, "c": 6.469}, "sites": [["Fr", "2c", "1/3", "2/3", 0.25], ["Mg", "2a", 0, 0, 0], ["Br", "6h", 0.8396, 0.6792, 0.25]], "relaxed_in": "r²SCAN+rVV10", "before_relaxation": {"source": "a guess, made by putting other elements into another crystal's structure, with its cell estimated from like compounds, by learned potentials and a fit to DFT's volumes", "space_group": "P6_3/mmc", "cell": {"a": 7.758, "c": 6.576}, "sites": [["Fr", "2c", "1/3", "2/3", 0.25], ["Mg", "2a", 0, 0, 0], ["Br", "6h", 0.8404, 0.6808, 0.25]]}}, "notes_on_the_results": {"notes": ["Through its 6 Br, Mg shares faces with 2 Mg. That count leaves out Fr.", "Another structure of this formula, one built by analogy with a form of CsCaBr₃, in space group Pm-3m, lies 37 meV per atom above the crystal.", "The relaxed crystal is itself among the listed phases, one built by analogy with a form of CsMgBr₃.", "No moments survive from a start with parallel spins.", "The band gap is direct, at Γ."]}, "run_times": {"relaxation_and_ground_state": ["The learned potential PET-MAD, first guess at the structure, which DFT may not use (10 atoms): 16 s on 4 vCPUs (AMD EPYC).", "r²SCAN+rVV10 single point, 3 runs (10 atoms): from 26 s (3×3×3 k-mesh) to 80 s (36 k-points, spin-polarised) on 4 vCPUs (Intel Xeon), summing to 2.2 min.", "r²SCAN+rVV10 relaxation (10 atoms, 36 k-points, 5 steps): 2.2 min on 4 vCPUs (Intel Xeon).", "r²SCAN+rVV10 single point with band energies, 2 runs (10 atoms, 36 k-points): 18 s (bands at 3 k-points) and 33 s (bands at 40 k-points) on 4 vCPUs (Intel Xeon).", "r²SCAN+rVV10+SOC single point with band energies (10 atoms, 3×3×3 k-mesh, bands at 8 k-points): 55 s on 16 vCPUs (Intel Xeon).", "Together these used 37 vCPU-minutes."]}}